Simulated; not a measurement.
{"title": "The residual resistivity of AuAl (space group P2_1/m) with Au on sites of Al, 6.0 for each 100 of all its sites, which is 12% of its Al sites", "composition, at.%": {"Al": 44.0, "Au": 56.0}, "the perfect crystal": "AuAl (space group P2_1/m), P2_1/m (11)", "series": ["The residual resistivity of AuAl (space group P2_1/m) with Au on sites of Al", "The residual resistivity of AuAl (space group P2_1/m) with defects, about 6 for each 100 of all the crystal's sites", "The residual resistivity of aluminides with the other element on sites of Al, about 6 for each 100 of all the crystal's sites"], "method": "The Kubo–Greenwood formula, summed by our own script on the levels and velocities of plane-wave PAW DFT in VASP 6.6.1, in r²SCAN, PBEsol and LDA, all on structures that PBEsol relaxed at 400 eV on 2×2×2 k-points. Each method has one self-consistent run on each cell, on 8 other inequivalent k-points, at 400 eV, with a Gaussian smearing of 0.1 eV and the PBE PAW datasets Al and Au. The runs have no spin, and no moments were tried. A periodic cell conducts perfectly by itself, so each one's conductivity, as a mean over directions, was summed with an added scattering rate η of 0.1 to 0.5 eV (a Lorentzian's half width), and fitted to 1/(ρ + aη) + cη. The result is the cells' mean ρ, and the extrapolation is our own. The atoms are at rest, so it leaves out phonons, as well as grain boundaries, surfaces, spin–orbit coupling and localisation beyond the cell.", "structures found by": "Three supercells of different shapes each had 100 Al and 100 Au sites. In each, 12 random Al atoms were replaced by Au. Each cell was shaken and relaxed on the learned potential PET-MAD, and PBEsol then relaxed its atoms and its cell. The disorder is frozen in, and wasn't annealed. We didn't calculate whether the crystal would hold so much, or would hold it in this form, so a real film may instead have other defects, clusters or a second phase.", "our tests": "We compared about 680 of our results with about 3 defects for each 100 sites, in PBEsol, with the dilute limit by another method and program, which they needn't match exactly. In hosts with ample carriers, about 530 defects with no spin gave a median of 0.99 times that limit, with four fifths between 0.78 and 1.22 times, and all between 0.3 and 2.5. Another 70 weak scatterers, whose limit is under 5 µΩ·cm, gave 0.8 to 2.3 times, and 34 that were run with spin 0.2 to 1.9. In semimetals and other hosts with few carriers, 46 gave 0.1 to 3.3 times. That leaves out the cases that we call unresolved and ten whose guests lay in another place, and no larger amount was compared. The functionals share these errors, so their spread is no bound on them.", "lab check": "This method narrowly passed its lab check on crystals. r²SCAN (or PBEsol, for three with moments) was off by a factor of 1.32 on average, where our limit for passing is 1.35, against the measured residual resistivities of 21 crystals with 2 to 26% of vacancies or solutes. It gave 0.6 to 1.3 times the measured value, but 3.5 times for one nitride whose perfect crystal is unstable. It put in the right order all ten pairs that differ only in amount, and whose measured values differ by over 20%. None had interstitials or exchanged atoms, and none was of NiAl, TiN, Ru, Mo, Rh or Ir.", "doubts": ["Some of these results are doubtful; see the notes after them."], "results": {"r²SCAN": {"the residual resistivity, in µΩ·cm": 27.4, "the same from each cell alone, µΩ·cm": [29.0, 23.6, 29.7], "the same from η of 0.2 to 0.6 eV, µΩ·cm": 31.6, "the same for the perfect crystal, which should give zero, µΩ·cm": 0.6, "states at the Fermi level, per eV and atom": 0.21, "the perfect crystal's states there": 0.23}, "PBEsol": {"the residual resistivity, in µΩ·cm": 26.7, "the same from each cell alone, µΩ·cm": [28.1, 23.1, 28.9], "the same from η of 0.2 to 0.6 eV, µΩ·cm": 30.8, "the same for the perfect crystal, which should give zero, µΩ·cm": 0.7, "states at the Fermi level, per eV and atom": 0.22, "the perfect crystal's states there": 0.24}, "LDA": {"the residual resistivity, in µΩ·cm": 26.7, "the same from each cell alone, µΩ·cm": [28.1, 23.1, 28.8], "the same from η of 0.2 to 0.6 eV, µΩ·cm": 30.8, "the same for the perfect crystal, which should give zero, µΩ·cm": 0.7, "states at the Fermi level, per eV and atom": 0.22, "the perfect crystal's states there": 0.24}}, "the methods' range, as % of their mean": 3, "the resistivity over the number of defects for each 100 of all the sites, µΩ·cm": {"r²SCAN": 4.6, "PBEsol": 4.5, "LDA": 4.5}, "each element's rough share of the states at the Fermi level within the atoms' spheres, in r²SCAN, %": {"Al": 21, "Au": 79}, "the relaxed cells, in PBEsol": {"density, g/cm³": 11.9, "the perfect crystal's density, g/cm³": 11.0, "swelling over the perfect crystal with as many sites, % by volume (unsure by 0.5 points or more)": 0.8, "rms move of the atoms from their sites, Å": 0.17, "shortest and typical distance from an atom of the first element to the nearest of the second, Å": {"Al–Al": [2.82, 2.91], "Al–Au": [2.5, 2.57], "Au–Au": [2.69, 2.83]}}, "the first cell": {"vectors, Å": [[-6.624, -3.483, 12.107], [-6.408, 13.951, -0.138], [-12.7, -6.974, -6.408]], "atoms, Å": [["Al", -6.83, -0.77, -1.05], ["Al", -12.34, -2.54, -5.26], ["Al", -10.0, -2.44, -2.26], ["Al", -6.71, 2.53, -1.04], ["Al", -18.9, -2.59, 6.84], ["Al", -15.68, -0.79, 7.75], ["Al", -10.12, 0.87, -2.32], ["Al", -13.37, 2.58, 4.8], ["Al", -18.86, 0.98, 0.67], ["Al", -15.59, 2.72, 1.65], ["Al", -16.6, 0.87, 3.79], ["Al", -6.74, 6.13, -1.24], ["Al", -18.97, 1.0, 6.61], ["Al", -9.93, 4.6, -2.35], ["Al", -13.28, 6.19, 4.76], ["Al", -18.83, 4.39, 0.7], ["Al", -15.56, 6.15, 1.59], ["Al", -16.53, 4.45, 3.85], ["Al", -13.43, 6.02, 10.9], ["Al", -19.02, 4.4, 6.62], ["Al", -15.67, 5.88, 7.98], ["Al", -13.42, 9.54, 4.79], ["Al", -12.38, -6.1, 0.78], ["Al", -9.26, -4.48, 1.68], ["Al", -16.49, 7.77, 3.91], ["Al", -13.47, 9.57, 10.93], ["Al", -12.6, -6.11, 6.94], ["Al", -16.57, 7.94, 9.76], ["Al", -6.8, -0.92, 4.77], ["Al", -12.38, -2.69, 0.76], ["Al", -9.16, -0.85, 1.7], ["Al", -10.22, -2.64, 3.86], ["Al", -19.78, -7.74, 4.71], ["Al", -12.52, -2.67, 7.03], ["Al", -9.28, -1.09, 7.88], ["Al", -10.15, -2.78, 10.11], ["Al", -6.98, 2.59, 4.92], ["Al", -12.37, 0.99, 0.78], ["Al", -9.27, 2.61, 1.73], ["Al", -10.18, 0.83, 3.93], ["Al", -19.74, -4.36, 4.53], ["Al", -12.53, 0.77, 6.99], ["Al", -9.21, 2.55, 7.83], ["Al", -10.14, 0.88, 10.04], ["Al", -6.96, 6.13, 4.87], ["Al", -12.46, 4.41, 0.86], ["Al", -9.22, 6.12, 1.8], ["Al", -10.18, 4.36, 3.95], ["Al", -19.68, -0.91, 4.58], ["Al", -12.37, 4.38, 6.91], ["Al", -9.21, 6.22, 7.88], ["Al", -10.19, 4.29, 9.99], ["Al", -19.71, 2.73, -1.52], ["Al", -9.36, 9.69, 1.78], ["Al", -10.18, 7.94, 3.92], ["Al", -12.49, 7.88, 7.02], ["Al", -22.82, 1.03, 3.55], ["Al", -19.66, 6.14, -1.61], ["Al", -6.0, -2.83, 0.91], ["Al", -2.9, -0.9, 2.06], ["Al", -6.21, -2.64, 7.13], ["Al", -15.58, -7.85, 1.69], ["Al", -22.81, 4.28, 3.6], ["Al", -13.32, -4.44, -1.4], ["Al", -2.95, 2.44, 2.03], ["Al", -13.38, -4.36, 4.77], ["Al", -6.07, 0.76, 7.02], ["Al", -15.68, -4.27, 1.69], ["Al", -16.54, -5.97, 3.79], ["Al", -13.39, -0.86, -1.3], ["Al", -5.91, 4.35, 1.0], ["Al", -15.49, -0.84, -4.42], ["Al", -16.49, -2.66, -2.27], ["Al", -13.25, -0.94, 4.67], ["Al", -18.81, -2.61, 0.63], ["Al", -15.6, -0.98, 1.75], ["Al", -13.28, 2.67, -1.4], ["Al", -5.95, 7.83, 1.02], ["Al", -15.57, 2.56, -4.52], ["Al", -16.41, 0.87, -2.26], ["Al", -13.13, 6.21, -1.4], ["Al", -5.86, 11.24, 0.89], ["Al", -15.47, 6.07, -4.56], ["Al", -16.42, 4.36, -2.36], ["Al", -13.14, 9.44, -1.39], ["Al", -12.16, -6.06, -5.35], ["Al", -9.13, -4.17, -4.34], ["Al", -16.52, 7.87, -2.47], ["Au", -15.81, -4.2, 7.95], ["Au", -10.9, -0.89, -0.31], ["Au", -15.07, -5.93, 5.91], ["Au", -11.83, -0.89, -3.27], ["Au", -7.51, -2.69, -3.01], ["Au", -10.85, 2.77, -0.4], ["Au", -14.83, -2.52, 5.9], ["Au", -11.53, 2.75, -3.4], ["Au", -14.11, -2.41, 9.11], ["Au", -17.18, 2.7, 5.68], ["Au", -14.84, 0.93, -0.17], ["Au", -18.0, 2.69, 2.59], ["Au", -14.09, 0.89, 2.79], ["Au", -15.53, 2.49, 7.81], ["Au", -10.72, 5.87, -0.29], ["Au", -14.86, 0.72, 5.74], ["Au", -11.78, 6.08, -3.57], ["Au", -13.97, 0.68, 9.16], ["Au", -17.14, 6.09, 5.9], ["Au", -14.81, 4.46, -0.33], ["Au", -17.96, 6.17, 2.55], ["Au", -14.06, 4.4, 2.89], ["Au", -9.93, 7.68, -2.28], ["Au", -10.66, 9.71, -0.49], ["Au", -14.78, 4.44, 5.87], ["Au", -18.2, 6.14, 8.63], ["Au", -13.84, 4.38, 8.97], ["Au", -10.99, -4.38, 5.81], ["Au", -15.01, 7.83, -0.46], ["Au", -11.64, -4.5, 2.77], ["Au", -14.13, 7.84, 2.85], ["Au", -9.3, -4.21, 8.0], ["Au", -4.31, -1.06, -0.17], ["Au", -14.87, 7.79, 5.99], ["Au", -11.96, -4.35, 9.0], ["Au", -14.11, 7.7, 9.04], ["Au", -10.92, -0.94, 5.86], ["Au", -8.41, -2.66, -0.17], ["Au", -11.64, -0.83, 2.63], ["Au", -7.78, -2.73, 2.87], ["Au", -4.21, 2.7, -0.22], ["Au", -8.5, -2.54, 5.83], ["Au", -11.63, -0.95, 8.96], ["Au", -7.63, -2.46, 9.31], ["Au", -10.91, 2.52, 5.84], ["Au", -8.67, 0.92, -0.24], ["Au", -11.7, 2.62, 2.78], ["Au", -7.78, 0.91, 3.01], ["Au", -4.36, 6.11, -0.12], ["Au", -8.5, 0.73, 5.97], ["Au", -11.67, 2.53, 8.82], ["Au", -7.78, 0.73, 9.0], ["Au", -10.87, 6.18, 5.84], ["Au", -8.31, 4.35, -0.13], ["Au", -11.64, 6.11, 2.76], ["Au", -7.74, 4.36, 2.94], ["Au", -11.02, 5.99, 11.86], ["Au", -8.54, 4.38, 5.98], ["Au", -11.61, 6.18, 8.9], ["Au", -20.46, -2.6, 2.62], ["Au", -12.43, 7.84, 0.59], ["Au", -11.04, 9.6, 5.84], ["Au", -8.33, 7.81, 0.0], ["Au", -11.83, 9.5, 2.75], ["Au", -7.71, 7.94, 2.95], ["Au", -19.8, 2.74, 4.75], ["Au", -21.99, 2.67, 1.57], ["Au", -23.73, 2.59, 5.5], ["Au", -8.5, 7.86, 5.91], ["Au", -11.92, 9.61, 8.94], ["Au", -20.36, 0.81, 2.79], ["Au", -10.07, 11.33, 3.81], ["Au", -4.55, -1.0, 6.09], ["Au", -8.32, 11.3, -0.1], ["Au", -5.5, -1.0, 2.62], ["Au", -7.5, 11.31, 2.81], ["Au", -19.65, 6.24, 4.79], ["Au", -17.39, -7.7, 5.67], ["Au", -21.16, 4.5, -0.39], ["Au", -17.98, -7.83, 2.69], ["Au", -20.35, 4.56, 2.73], ["Au", -6.05, 0.94, 0.81], ["Au", -3.76, 0.72, 3.98], ["Au", -17.25, -4.38, -0.4], ["Au", -1.97, 0.84, 0.1], ["Au", -5.39, 2.72, 2.91], ["Au", -13.8, -6.12, -3.43], ["Au", -17.46, -4.35, 5.71], ["Au", -14.8, -6.14, -0.18], ["Au", -18.21, -4.48, 2.45], ["Au", -14.12, -6.01, 2.78], ["Au", -17.22, -0.83, -0.39], ["Au", -14.69, -2.51, -6.32], ["Au", -5.26, 6.11, 2.95], ["Au", -14.09, -2.73, -3.3], ["Au", -16.5, -2.67, 3.7], ["Au", -17.36, -0.81, 5.74], ["Au", -14.85, -2.66, -0.23], ["Au", -18.11, -0.8, 2.45], ["Au", -13.86, -2.67, 2.77], ["Au", -17.22, 2.67, -0.42], ["Au", -21.3, -2.62, 5.69], ["Au", -17.95, 2.57, -3.45], ["Au", -13.99, 0.96, -3.3], ["Au", -17.26, 6.06, -0.47], ["Au", -21.44, 0.72, 5.74], ["Au", -17.91, 6.06, -3.58], ["Au", -14.01, 4.29, -3.38], ["Au", -10.85, -4.34, -0.4], ["Au", -21.6, 4.5, 5.88], ["Au", -11.57, -4.22, -3.35], ["Au", -14.03, 7.91, -3.38]]}, "notes_on_the_results": {"doubts": ["Even with no defects, the shaken crystal's atoms ended 0.04 Å (rms) from the sites that another functional gave, so the host is unstable, or its structure depends on the functional. Its own distortion is in these values and in the perfect crystal's.", "A cell changed its shape by 4%, which a film's surroundings might not allow."]}, "run_times": ["relaxations with the learned potential PET-MAD, and not DFT, 4 runs (200 atoms): 56 to 67 s each on 4 vCPUs (AMD EPYC).", "PBEsol relaxation, in VASP, 4 runs (200 atoms): 2,422 to 4,181 s each on 32 vCPUs (AMD EPYC, Intel Xeon).", "r²SCAN single point with optical matrix elements, in VASP, 6 runs (200 atoms): 1,342 to 3,282 s each on 32 vCPUs (AMD EPYC, Intel Xeon).", "PBEsol single point with optical matrix elements, in VASP, 6 runs (200 atoms): 1,072 to 2,648 s each on 32 vCPUs (AMD EPYC, Intel Xeon).", "LDA single point with optical matrix elements, in VASP, 6 runs (200 atoms): 1,093 to 2,168 s each on 32 vCPUs (AMD EPYC, Intel Xeon)."]}